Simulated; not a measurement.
{"film": "amorphous In–Ga oxide (In:Ga = 3:1)", "defect": "an oxygen vacancy", "series": "Oxygen vacancies in amorphous In–Ga oxide (In:Ga = 3:1), from site to site", "method": "Plane-wave PAW DFT in our DFT code, at the one k-point (¼, ¼, ¼) and at the film's own fixed lattice. r²SCAN found the structures, with the middle of a smooth cutoff at 330 eV in the searches and then at 540 eV. HSE06, DD-PBE0 and HISS are single points at those structures, at 510 eV. DD-PBE0 has 1/ε∞ = 0.255 of exact exchange, by the film's calculated ε∞, and HISS is a double range-separated hybrid. An even number of electrons was relaxed without spin, and then tested for a lower magnetic state in r²SCAN, but in the hybrids only at saddles with a narrow gap. \"HSE06, relaxed\" is no single point, but has each structure converged again in HSE06. At each charge DFT relaxed starting structures about the site, and for a full shell that stayed there a learned potential proposed more. The lowest form at the site was taken, which needn't be the lowest in the cell. Where hops were searched, it then settled, step by step, into any lower minimum that it reaches with its electrons kept, either over less than 0.2 eV or, if that minimum is no hop away, by a way no higher than its lowest hop. Values are for the settled form unless they say otherwise. A vacancy lies at that O site of the perfect film which is left over when all O are matched to those by the least movement, so it can move while trapped electrons stay on some of the same metals. An ionised one often settles at another site, and its main level then includes that move. Annealing, which wasn't done, would let an ionised one find lower sites and the glass close up further about it, and so raise its levels. A formation energy has the Fermi level at the conduction edge, counts O from ½O₂ and H from ½H₂ at rest, and has Kumagai and Oba's correction for a charge's images. A level (q/q′) is the Fermi level at which those charges tie. Levels are counted from the same method's conduction edge in the perfect cell, with its atoms at rest, so a negative one is in the gap and a positive one in the band. That edge is at Γ, from a 2×2×2 mesh. Electrons that spread over more than a quarter of the atoms are the band's, and give no value. Atoms' shares and charges, lengths and harmonic wavenumbers are r²SCAN's. A free energy adds the ideal gas and three modes for each atom that comes or goes, and no other change in the film's vibrations or edges. To see whether the glass itself had relaxed, each full shell's form was undone, with any missing O put back in the best of up to 25 holes. A form one hop away wasn't, and may include such a gain. It's the end of one of the lowest few hops, and others may end lower. In, Ga and Zn count as bonded to O within 2.65, 2.35 and 2.5 Å, and to H within 2.45, 2.2 and 2.25. A bond to O is broken or made if it passes that by 0.15 Å on both sides. Coordinates are in Å from the O, the vacant site, the H or the middle of two H.", "film's_making": "The film is modelled by 8 cubic, periodic and stoichiometric cells of 180 atoms, with no surface and no hydrogen of their own. A learned potential cooled each from a melt, at 10 K/ps from 1,900 to 700 K, at no pressure. r²SCAN relaxed the cells to zero pressure, though a cube keeps a shear stress of about 1 GPa, and aged them: it put a vacancy (neutral, and +2) or a proton at each O, or a hydride beside each metal atom, relaxed, undid that and relaxed again, and kept any form that was over 0.04 eV lower with no O–O or metal–metal bond. A wider search can still find lower ones. A sputtered or ALD film isn't made so, and its structure may differ.", "known_errors": "At 34 sites r²SCAN's search was repeated with twice the effort and another seed. Of their 60 forms, 49 kept their energy within 0.05 eV. Seven came out lower, by up to 0.4 eV (about 30% of r²SCAN's gap), and four higher, by up to 0.75. Forms in five compositions were relaxed again in cells eight times as large, in r²SCAN at the lower cutoff and with no new search. Some bare vacancies then gave their electrons to the band, and fell by 0.4 to 1.5 eV (30% of r²SCAN's gap or more), so the small cell can hold forms that a film wouldn't. They were all three neutral ones whose filled level lay within 0.3 eV of the conduction edge, three of 13 from there to 0.7, and seven of nine at +1 within 0.6, but none of 13 deeper forms. With electrons kept at the defect, 39 levels moved by 0.05 eV (root mean square; 4% of that gap), and 81 formation energies by 0.06, but 20 others, in which more than five atoms move over 0.5 Å, by 0.18 (15%). At the same structures, 16 r²SCAN levels differed in VASP by 0.04 eV, and 40 formation energies by 0.07 (root mean squares; 3 and 5% of the gap). From each method's conduction edge, 29 levels lay on average 0.57 eV higher in r²SCAN than in the RPA with G₀W₀'s edge, and 0.40 higher in HSE06 (19 and 14% of G₀W₀'s gap). DD-PBE0's and HISS's differed from the RPA's by 2 and 5% of it (root mean squares), though their gaps are 17% wider. Where the ionised vacancy barely stays at its site, how far it settles depends on the search. ", "lab_check": "We found no measured thermodynamic level or formation energy of this defect in an amorphous film, so those and their trends with composition are unchecked. In crystalline ZnO, each method makes the vacancy deep, with no stable +1 charge, as is observed. Its filled level's depth there was 32% (1.0 eV) less than its absorption peak's energy in HSE06, which misses our bar of 0.8 eV, and 9 to 11% less in DD-PBE0 and HISS. With no bar set, 53 neutral vacancies' filled levels in amorphous InGaZnO₄ were compared with the mean optical depths of states in two sorts of transistor, which were put down to vacancies only by comparison with DFT. On average HSE06's were 17 and 31% too shallow, DD-PBE0's 36 and 13% too deep, and HISS's within 15%. HSE06's gap of amorphous InGaZnO₄ is 21% under measured ones, and DD-PBE0's and HISS's are 8 to 9% over.", "cell": {"atoms": "In54 Ga18 O108", "side_Å": 13.28, "film's_density_g/cm³": 6.51}, "site": "cell 6, site 169 (In3), an O that was chosen at random, apart from its cell's others", "that_O_in_the_perfect_film": {"its_metals_(and_how_many_O_each_has)": "In at 2.14 Å (5 O), In at 2.19 Å (6 O), In at 2.28 Å (6 O)", "Bader_charge_e": -1.31, "electron's_potential_energy_over_the_mean_at_O_eV": 0.22, "atoms_within_3.5_Å_xyz": "O 0.00 0.00 0.00; In -0.36 1.00 1.86; In 2.15 -0.39 0.03; In -1.37 -1.61 -0.85; In 0.25 0.82 -2.53; O 1.97 -0.30 -2.05; O 1.60 -2.32 0.98; Ga 0.06 -2.20 2.05; O -1.49 -2.46 1.10; O 0.15 -0.66 3.06; O 0.37 -2.75 -1.46; O -2.37 1.32 1.60; O -1.25 -0.74 -2.84; O 2.74 1.68 0.05; O 0.60 2.81 1.45; O -3.36 -0.45 -0.61; O -1.55 1.98 -2.38; O 1.03 2.72 -1.93"}, "cell's_gap_eV": {"r²SCAN": 1.39, "HSE06": 2.37, "DD-PBE0": 3.1, "HISS": 3.29, "HSE06, relaxed": 2.41}, "calculated_static_permittivity_in_the_correction": 15.0, "charges": [{"charge": "+2", "starting_structures": "30, of which 3 went to another place or bonding", "film's_change": {"furthest_move": "O by 0.84 Å", "move_over_0.5_Å": "3 O and 1 In", "bonds_broken": "1 Ga–O", "bonds_made": "1 In–O"}, "atoms_within_3.5_Å_xyz": "In 2.42 -0.35 0.11; In -1.52 -1.89 -1.03; O 1.88 -0.23 -1.90; O 1.48 -2.11 0.92; In 0.25 0.88 -2.68; In -0.19 1.32 2.50; O -2.12 1.23 1.61; Ga -0.02 -2.13 2.04; O -1.55 -2.33 1.03; O 0.37 -2.75 -1.47; O -1.23 -0.74 -2.80; O 0.05 -0.64 3.11; O 2.70 1.73 0.15; O 0.46 2.90 1.35; O -1.53 1.96 -2.29; O -3.34 -0.53 -0.60", "formation_energy_eV": {"r²SCAN": 2.91, "HSE06": 2.95, "DD-PBE0": 3.61, "HISS": 3.95, "HSE06, relaxed": 3.01}, "of_which_the_images'_correction_in_r²SCAN_eV": 0.3, "a_lower_form_one_hop_away": {"hop": "the vacancy moves", "barrier_in_r²SCAN_eV": 0.48, "formation_energy_eV": {"r²SCAN": 1.89, "HSE06": 1.97, "DD-PBE0": 2.64, "HISS": 3.03, "HSE06, relaxed": 2.02}}}, {"charge": "+1", "starting_structures": "3, of which 3 gave electrons to the conduction band", "no_form": "r²SCAN found none here, and the hybrids weren't tried."}, {"charge": "0", "starting_structures": "38, of which 9 gave electrons to the conduction band", "trapped_electrons": {"of_the_highest_filled_level": "In with 3 O has 29% (and gains 0.87 e), In with 5 O has 8% (and gains 0.22 e)", "closest_of_those_metals": "In–In at 2.97 Å, against 3.40 in the perfect film"}, "film's_change": {"furthest_move": "In by 0.59 Å", "move_over_0.5_Å": "1 In", "bonds_broken": "1 In–O"}, "atoms_within_3.5_Å_xyz": "In -0.26 0.83 1.30; In 2.20 -0.32 0.11; In -1.51 -1.83 -0.99; O 1.90 -0.28 -1.97; In 0.25 0.85 -2.64; O 1.57 -2.26 0.98; Ga 0.03 -2.15 2.07; O -1.49 -2.42 1.04; O -2.27 1.27 1.57; O 0.09 -0.57 3.02; O 0.36 -2.75 -1.46; O -1.24 -0.77 -2.84; O 0.60 2.83 1.40; O 2.80 1.73 0.06; O -1.54 1.94 -2.27; O -3.36 -0.51 -0.63", "trapped_electrons'_Kohn–Sham_level_eV": {"r²SCAN": -0.67, "HSE06": -1.18, "DD-PBE0": -1.86, "HISS": -1.69, "HSE06, relaxed": -1.2}, "formation_energy_eV": {"r²SCAN": 3.58, "HSE06": 3.26, "DD-PBE0": 3.29, "HISS": 3.64, "HSE06, relaxed": 3.26}}], "level_(+2/0)_from_the_conduction_edge_eV": {"r²SCAN": 0.33, "HSE06": 0.16, "DD-PBE0": -0.16, "HISS": -0.15, "HSE06, relaxed": 0.13}, "that_level_with_the_lower_forms_one_hop_away_eV": {"r²SCAN": 0.84, "HSE06": 0.65, "DD-PBE0": 0.33, "HISS": 0.31, "HSE06, relaxed": 0.62}, "stable_charge_at_the_conduction_edge,_before_any_hop": {"r²SCAN": "+2", "HSE06": "+2", "DD-PBE0": "0", "HISS": "0", "HSE06, relaxed": "+2"}, "those_methods_agree_on_it": false, "notes": ["In DD-PBE0 and HISS, the other charge is the stable one after that hop."], "note_on_the_runs": "A run of rough relaxations has up to four, with the time of all and the steps of the longest.", "run_times": ["rough r²SCAN relaxations of a search, in our DFT code, 30 runs (179 to 180 atoms): 71 to 778 s each on 8 vCPUs (AMD EPYC, Intel Xeon).", "relaxations with a learned potential, and not DFT, 2 runs (179 atoms): 6 s each on one shared H100.", "r²SCAN relaxation and single point, in our DFT code, 3 runs (179 to 180 atoms): 261 to 291 s each on 8 vCPUs (AMD EPYC).", "single points in HSE06, DD-PBE0, HISS, with the search for lower states, in our DFT code, 3 runs (179 to 180 atoms): 37 to 39 s each on one H200.", "HSE06 relaxation and single point, in our DFT code, 3 runs (179 to 180 atoms): 20 to 29 s each on one H200.", "the molecule O₂ in each method, in our DFT code (2 atoms): 43 s on one H200.", "r²SCAN force constants by finite differences, in our DFT code (180 atoms): 348 s on 8 vCPUs (AMD EPYC).", "single points in r²SCAN, HSE06, DD-PBE0, HISS, with the search for lower states, in our DFT code (180 atoms): 144 s on one H200.", "single points in HSE06, with the search for lower states, in our DFT code (180 atoms): 40 s on one H200."]}